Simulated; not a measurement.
{"formula": "La3BeTiS7", "space_group": "P6_3", "property": "electric field gradients and quadrupole couplings", "method": {"name": "r²SCAN", "program": "dft", "known_error": "In our tests on 74 crystals, none a known magnet or with a U, 83 quadrupole couplings lay typically 10% from the measured ones, but small ones can be far off, and in four salts with nearly degenerate d orbitals Fe's Mössbauer splittings were mostly 1.6 to 3 times too large."}, "notes": ["The gradients are for atoms at rest. Vzz is the tensor's principal value of largest size. A coupling is the size of eQVzz/h, for the isotope's tabulated quadrupole moment Q (Stone, IAEA, INDC(NDS)-0833, 2021). A site's number counts its element's sites in the structure's order.", "The remaining notes are on the crystal's structure and ground state.", "r²SCAN can choose the wrong magnetic order, or give one to a crystal that really has none."], "caution": "The crystal's structure or ground state is in some doubt; see the notes after the results.", "structure": {"cell": {"a": 10.312, "c": 5.852}, "sites": [["La", "6c", 0.1368, 0.3916, 0], ["Be", "2b", "1/3", "2/3", 0.4119], ["Ti", "2a", 0, 0, 0.2741], ["S", "2b", "1/3", "2/3", 0.7673], ["S", "6c", 0.0771, 0.2232, 0.527], ["S", "6c", 0.115, 0.597, 0.2834]], "relaxed_in": "r²SCAN", "starting_structure": "a calculated one from the Materials Project"}, "values": {"sites": {"La": {"Vzz_1e21_V_per_m2": 12.0, "asymmetry": 0.3, "isotope": "139La", "quadrupole_coupling_size_MHz": 59.7, "highest_NQR_line_MHz": 12.7}, "Be": {"Vzz_1e21_V_per_m2": -0.008, "asymmetry": 0.74, "isotope": "9Be", "quadrupole_coupling_size_MHz": 0.0096, "highest_NQR_line_MHz": 0.0052}, "Ti": {"Vzz_1e21_V_per_m2": -6.49, "asymmetry": 0.74, "isotope": "49Ti", "quadrupole_coupling_size_MHz": 38.7, "highest_NQR_line_MHz": 7.82}, "S1": {"Vzz_1e21_V_per_m2": 1.35, "asymmetry": 0.01, "isotope": "33S", "quadrupole_coupling_size_MHz": 2.27, "highest_NQR_line_MHz": 1.14}, "S2": {"Vzz_1e21_V_per_m2": -1.03, "asymmetry": 0.68, "isotope": "33S", "quadrupole_coupling_size_MHz": 1.73, "highest_NQR_line_MHz": 0.93}, "S3": {"Vzz_1e21_V_per_m2": 2.7, "asymmetry": 0.34, "isotope": "33S", "quadrupole_coupling_size_MHz": 4.52, "highest_NQR_line_MHz": 2.3}}}, "ground_state": {"method": "r²SCAN", "program": "dft", "energy_above_hull_meV_per_atom": 33, "magnetic_order": "antiferromagnetic", "kind_of_order_is_decided_in_this_method": false}, "notes_on_the_results": {"notes": ["The gradients are those of the magnetic state, whose order, uneven filling of the orbitals or slight distortion can give a site a gradient or an asymmetry that the structure's symmetry forbids. Where it makes a site's atoms differ, the largest is given. Vzz runs from −1.03 to +0.60 at S2. An NQR line leaves out the hyperfine field of that order, which would split it.", "The remaining notes are on the crystal's structure and ground state.", "The magnetic order is undecided, since the states that were compared may fill their orbitals differently.", "In its magnetic order, a distortion shifts atoms by up to 0.01 Å, which is averaged out in the structure that is given.", "Calculated moments can open a gap as narrow as this crystal's in one that is really a metal, as r²SCAN's do in TaSe₂, though a real gap may also be wider."]}, "run_times": {"this_property": ["r²SCAN single point with electric field gradients, with its SCF unconverged, 2 runs (48 atoms, 48 k-points, spin-polarised): 14 to 28 min each on 16 vCPUs (AMD EPYC).", "r²SCAN single point with electric field gradients (48 atoms, 48 k-points, spin-polarised): 13 min on 32 vCPUs (AMD EPYC).", "Together these used 18 vCPU-hours."]}}